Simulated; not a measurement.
{"formula": "Bi12SiO20", "space_group": "I23", "property": "the elastic constants, and the bulk, shear and Young's moduli", "method": {"name": "small strains, starting from the crystal as relaxed in PBEsol", "program": "our DFT code", "run_in": "PBEsol", "as_run": ["Our DFT code strained the relaxed crystal, in PBEsol."], "in_general": "The cell is strained slightly along each independent direction, its atoms are relaxed, and the elastic constants are read from the stresses, in the ground state's own method and magnetic order. The moduli are Hill's means for a dense polycrystal at 0 K. They say how a perfect crystal gives at first, and nothing of when it yields or breaks. Our DFT code, VASP or ABINIT gives the forces and stresses, and our own scripts fit the constants to them. Outside our DFT code they also relax the atoms, and they correct VASP's stress for its cutoff."}, "notes": ["Our DFT code strained the relaxed crystal, in PBEsol."], "values": {"bulk_modulus_in_GPa": 63, "shear_modulus_in_GPa": 33, "Young's_modulus_in_GPa": 85}, "structure": {"cell": {"a": 10.072}, "sites": [["Bi", "24f", 0.0149, 0.1752, 0.3184], ["Si", "2a", 0, 0, 0], ["O", "8c", 0.1986, 0.1986, 0.1986], ["O", "8c", 0.4049, 0.4049, 0.4049], ["O", "24f", 0.0118, 0.3679, 0.7547]], "relaxed_in": "PBEsol", "starting_structure": "a measured one from the Crystallography Open Database"}, "notes_on_the_results": {"notes": ["Elastic constants in GPa (atoms relaxed under strains of about 1%): C₁₁ = 127, C₁₂ = 30.5, C₄₄ = 25.9.", "A polycrystal, by Hill's mean: bulk modulus 62.8 GPa, shear modulus 33.4 GPa, Young's modulus 85.1 GPa, Poisson's ratio 0.27."]}, "run_times": {"this_calculation": ["Our DFT code, PBEsol relaxation in a fixed cell for the elastic constants, 2 runs (33 atoms, 32 k-points): 62 s (8 steps) and 2.1 min (9 steps) on 16 vCPUs.", "Our DFT code, PBEsol relaxation in a fixed cell for the elastic constants (33 atoms, 32 k-points, 1 step): 23 s on 4 vCPUs (Intel Xeon).", "Together these used 52 vCPU-minutes."]}}